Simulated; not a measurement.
{"material": "amorphous Al₆₀Si₃₂Y₈ oxide", "family": "silicate glasses and oxynitrides", "design": {"base": "Al", "second": "Si", "second_percent": 32, "third": "Y", "third_percent": 8, "fourth": null, "fourth_percent": 0, "nitrogen": 0}, "nominal_atomic_percent": {"Al": 22.56, "O": 62.41, "Si": 12.03, "Y": 3.01}, "method": "One cell of this glass, which learned potentials quenched from the melt and DFT then relaxed. One cell's values scatter about the glass's. Springs kept the hot anions from pairing. So fast a quench leaves more disorder than a real glass has, and the composition may really crystallise or unmix. VASP then calculated the cells in r²SCAN+rVV10 at one k-point, without spin. A cell counts as relaxed if no force is over 0.15 eV/Å. A learned potential proposes how the ions follow a strain or a field, and directions in which it slides are pinned. That can leave one cell's modulus a fifth too high. The moduli are Voigt's averages, an upper bound. Neighbours are counted within 1.32 times the cation's usual distance to its three nearest anions, and their means are over the cations. The mean bond length averages each kind of bond's median. The formation energy is from the elements' crystals and molecules, whose runs had their own cutoff and k-meshes, with no correction. The electrons' responses are plain r²SCAN's. The spectrum is of independent electrons on a finer mesh, with the empty bands raised by HSE06's shift. Tauc's line is fitted where α is 30,000 to 200,000 per cm, and no gap is given where it ends well below the cells' lowest transitions. The index is at 633 nm, from ε∞ in a finite field, with that spectrum's dispersion.", "check_against_measurements": {"summary": "Against measurements on dense films and bulk glasses of oxides and oxynitrides, this method's mean error, and its root-mean-square error in a change, were: density 1% low and 5% (45 cases); Young's modulus 18% low and 21% (29 cases); index 1% high and 3% (34 cases); dielectric constant κ 3% low and 37% (76 cases); Tauc gap 13% low and 23% (31 cases, and 1 with no value). Over amorphous materials of all sorts, they were 1% high and 2% for 50 bond lengths, and 1% high and 13% for 53 coordination numbers. No formation energy or thermal conductivity was compared.", "properties": {"density": {"bar": "met", "least_change_taken_as_resolved": "12%"}, "Young's modulus": {"bar": "missed, with an error in a change of 21% (23% among films), against a bar of 11% and 64% for predicting no change", "least_change_taken_as_resolved": "26%"}, "refractive index": {"bar": "missed, with an error in a change of 4.1% among films, against a bar of 3.5% and 19% for predicting no change", "least_change_taken_as_resolved": "7%"}, "dielectric constant κ": {"bar": "missed, with an error in a change of 37% (45% among films), against a bar of 15% and 90% for predicting no change", "least_change_taken_as_resolved": "45%"}, "Tauc gap": {"bar": "missed, with an error in a change of 23%, against a bar of 9% and 39% for predicting no change", "least_change_taken_as_resolved": "26%"}, "mean bond length": {"bar": "missed, with an error in a change of 2.7% among films, against a bar of 2% and 22% for predicting no change", "least_change_taken_as_resolved": "4%"}, "mean coordination number": {"bar": "missed, with an error in a change of 13% (15% among films), against a bar of 10% and 69% for predicting no change", "least_change_taken_as_resolved": "17%"}}}, "atoms_in_the_cell": {"Al": 21, "O": 60, "Si": 12, "Y": 3}, "density_g_per_cm3": 3.073, "youngs_modulus_gpa": 111.2, "mean_coordination": 4.444, "mean_bond_length_angstrom": 1.806, "formation_energy_ev_per_atom": -3.16, "static_dielectric_constant": 7.016, "refractive_index": 1.64, "tauc_gap_ev": 6.122, "bulk_modulus_gpa": 91.587, "shear_modulus_gpa": 42.847, "electronic_dielectric_constant": 2.652, "hse06_gap_between_levels_at_gamma_ev": 5.537, "failures": [], "structure_from_the_learned_potential": {"cubic_cell_side_angstrom": 10.488, "positions_angstrom": {"Al": [[2.146, 10.107, 6.003], [2.635, 4.447, 6.632], [10.17, 0.044, 0.602], [10.076, 0.798, 7.718], [3.724, 4.904, 0.44], [3.607, 7.655, 9.324], [5.006, 5.681, 2.777], [6.632, 8.173, 9.062], [6.344, 3.413, 9.606], [7.991, 1.236, 4.324], [7.62, 9.509, 0.672], [8.066, 5.746, 3.369], [5.025, 0.99, 2.808], [8.988, 8.474, 4.438], [9.921, 7.427, 1.555], [1.082, 2.661, 10.355], [2.893, 9.626, 1.228], [7.145, 5.778, 0.828], [6.352, 8.7, 3.697], [2.059, 4.79, 3.301], [5.383, 7.896, 1.267]], "O": [[6.054, 0.674, 6.312], [10.329, 8.067, 3.278], [1.792, 0.961, 5.039], [5.107, 7.502, 8.466], [4.808, 5.083, 4.456], [6.674, 5.103, 2.505], [6.883, 1.526, 2.881], [8.474, 0.652, 1.02], [8.895, 10.216, 7.053], [8.933, 4.441, 7.248], [1.657, 6.354, 3.896], [2.454, 1.734, 9.919], [8.759, 6.157, 1.758], [8.739, 3.136, 1.729], [6.423, 9.297, 1.957], [7.701, 7.782, 7.754], [2.191, 8.319, 8.54], [5.184, 10.222, 4.059], [10.329, 3.181, 9.297], [7.217, 4.817, 9.936], [0.398, 1.682, 1.242], [3.867, 0.456, 1.686], [4.459, 1.47, 8.236], [1.199, 10.362, 7.522], [9.665, 1.662, 3.647], [1.395, 9.666, 0.138], [0.86, 4.548, 6.537], [2.89, 6.099, 9.832], [0.498, 5.523, 8.701], [6.92, 7.521, 0.265], [3.784, 9.797, 6.406], [1.632, 8.542, 5.253], [5.919, 8.506, 5.543], [2.683, 3.86, 4.846], [10.335, 2.347, 7.049], [7.703, 7.412, 3.896], [0.704, 3.669, 2.966], [7.866, 2.585, 5.454], [6.977, 9.765, 9.586], [8.03, 9.939, 4.281], [8.883, 4.797, 4.576], [3.423, 4.859, 2.225], [10.264, 0.255, 9.36], [6.765, 5.053, 6.133], [6.64, 2.768, 8.02], [9.347, 8.939, 0.907], [9.605, 7.93, 6.0], [0.725, 6.699, 0.681], [4.542, 2.513, 3.504], [6.465, 2.295, 0.444], [5.135, 7.451, 3.002], [3.167, 6.075, 6.758], [4.452, 3.619, 9.858], [1.762, 4.248, 0.317], [5.08, 6.021, 0.882], [3.991, 8.509, 0.338], [10.264, 8.36, 8.42], [2.679, 3.385, 7.956], [2.264, 8.739, 2.611], [4.748, 3.021, 6.148]], "Si": [[8.989, 8.639, 7.366], [10.11, 2.594, 2.39], [1.0, 9.446, 8.954], [7.604, 1.966, 1.46], [5.577, 1.974, 7.158], [3.504, 2.499, 9.008], [10.343, 3.939, 7.845], [8.066, 4.174, 5.883], [4.372, 3.537, 4.663], [1.476, 7.958, 3.729], [1.293, 5.671, 10.105], [5.169, 9.949, 5.675]], "Y": [[5.384, 6.549, 6.408], [1.069, 6.949, 6.913], [0.661, 2.617, 5.096]]}}, "structure_relaxed_by_dft": {"cubic_cell_side_angstrom": 10.481, "positions_angstrom": {"Al": [[2.14, 10.106, 5.998], [2.628, 4.449, 6.623], [10.161, 0.046, 0.605], [10.068, 0.801, 7.715], [3.72, 4.895, 0.441], [3.601, 7.653, 9.311], [4.999, 5.678, 2.775], [6.624, 8.163, 9.05], [6.336, 3.407, 9.607], [7.992, 1.227, 4.324], [7.614, 9.498, 0.662], [8.062, 5.732, 3.368], [5.025, 0.991, 2.8], [8.988, 8.461, 4.436], [9.915, 7.421, 1.558], [1.076, 2.656, 10.348], [2.887, 9.621, 1.226], [7.14, 5.774, 0.829], [6.36, 8.697, 3.691], [2.059, 4.78, 3.303], [5.377, 7.893, 1.268]], "O": [[6.064, 0.673, 6.304], [10.327, 8.052, 3.276], [1.769, 0.961, 5.029], [5.101, 7.497, 8.453], [4.788, 5.086, 4.451], [6.666, 5.099, 2.508], [6.882, 1.516, 2.887], [8.462, 0.652, 1.011], [8.892, 10.211, 7.036], [8.918, 4.447, 7.248], [1.669, 6.346, 3.907], [2.442, 1.725, 9.903], [8.749, 6.153, 1.756], [8.725, 3.138, 1.732], [6.425, 9.289, 1.953], [7.697, 7.768, 7.75], [2.183, 8.31, 8.534], [5.188, 10.218, 4.052], [10.307, 3.195, 9.309], [7.209, 4.811, 9.929], [0.391, 1.678, 1.24], [3.866, 0.458, 1.678], [4.453, 1.462, 8.224], [1.196, 10.355, 7.517], [9.655, 1.659, 3.641], [1.391, 9.661, 0.143], [0.857, 4.562, 6.539], [2.893, 6.097, 9.825], [0.492, 5.526, 8.703], [6.913, 7.519, 0.261], [3.78, 9.803, 6.396], [1.63, 8.544, 5.251], [5.924, 8.503, 5.536], [2.68, 3.853, 4.847], [10.337, 2.356, 7.063], [7.704, 7.4, 3.894], [0.703, 3.672, 2.957], [7.875, 2.577, 5.454], [6.963, 9.759, 9.571], [8.03, 9.923, 4.273], [8.894, 4.782, 4.565], [3.421, 4.852, 2.224], [10.25, 0.26, 9.357], [6.757, 5.046, 6.098], [6.638, 2.764, 8.023], [9.34, 8.933, 0.91], [9.601, 7.92, 5.994], [0.733, 6.695, 0.695], [4.551, 2.514, 3.492], [6.448, 2.293, 0.454], [5.136, 7.449, 3.002], [3.171, 6.077, 6.756], [4.449, 3.613, 9.851], [1.773, 4.239, 0.314], [5.077, 6.018, 0.884], [3.983, 8.503, 0.337], [10.248, 8.354, 8.422], [2.681, 3.389, 7.945], [2.273, 8.726, 2.608], [4.751, 3.007, 6.136]], "Si": [[8.98, 8.632, 7.359], [10.099, 2.596, 2.389], [0.995, 9.441, 8.953], [7.594, 1.962, 1.464], [5.579, 1.97, 7.152], [3.499, 2.494, 8.998], [10.33, 3.952, 7.852], [8.066, 4.168, 5.876], [4.368, 3.534, 4.656], [1.481, 7.949, 3.73], [1.296, 5.669, 10.103], [5.171, 9.945, 5.668]], "Y": [[5.374, 6.546, 6.391], [1.073, 6.949, 6.907], [0.645, 2.626, 5.098]]}}, "run_times": ["melt and quench on the learned potential PET-MAD-S 1.6 (with VASP's single points, to correct its pressure), 6 runs (96 to 101 atoms): 4,773 to 7,617 s each on 4 vCPUs (AMD EPYC).", "r²SCAN+rVV10 relaxation in VASP, 6 runs (96 to 101 atoms): 273 to 449 s each on 16 vCPUs (AMD EPYC, Intel Xeon).", "r²SCAN response to a field in VASP, 4 runs (96 to 101 atoms): 503 to 1,312 s each on 16 vCPUs (AMD EPYC, Intel Xeon).", "r²SCAN+rVV10 force constants in VASP, 4 runs (96 to 101 atoms): 368 to 508 s each on 16 vCPUs (AMD EPYC, Intel Xeon).", "r²SCAN+rVV10 elastic constants in VASP, 6 runs (96 to 101 atoms): 728 to 1,159 s each on 16 vCPUs (AMD EPYC, Intel Xeon).", "HSE06 levels in VASP, 4 runs (96 to 101 atoms): 94 to 185 s each on 16 vCPUs (AMD EPYC, Intel Xeon).", "r²SCAN optical spectrum in VASP, 4 runs (96 to 101 atoms): 373 to 647 s each on 16 vCPUs (AMD EPYC, Intel Xeon)."]}